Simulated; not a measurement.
{"formula": "RbK2TiCl6", "space_group": "P1", "property": "band gap", "method": {"name": "HSE06, without phonons or spin–orbit coupling", "program": "dft", "known_error": "In our tests on 44 magnetic insulators of 3d metals, HSE06 missed the measured gap, mostly an edge of absorption, by 0.7 eV on average, and was usually too wide."}, "notes": ["Excitations within a partly filled d shell can absorb light far below this gap.", "Coordinates of k are in the reciprocal axes of the conventional cell.", "The remaining notes are on the crystal's structure and ground state.", "r²SCAN+U+rVV10 can choose the wrong magnetic order, or give one to a crystal that really has none.", "A U can give moments to a compound with one d electron that really has none, as it does the metal SrVO₃, and VO₂, whose ions really pair.", "With a U, an order of the d orbitals can distort a crystal far more than it really does."], "caution": "The crystal's structure or ground state is in some doubt; see the notes after the results.", "values": {"band_gap_eV": 2.75, "gap_type": "direct", "valence_top_at": "zone-boundary point k = (0, 0.5, 0)", "conduction_bottom_at": "zone-boundary point k = (0, 0.5, 0)", "least_direct_gap_eV": 2.75, "sizes_of_the_largest_moments_within_atomic_spheres_μB": {"Ti": 0.83}}, "structure": {"cell": {"a": 7.517, "b": 7.522, "c": 7.596, "alpha": 119.64, "beta": 90.18, "gamma": 119.6}, "sites": [["Rb", "1a", 0, 0, 0], ["K", "1a", 0.2108, 0.4253, 0.6373], ["K", "1a", 0.7233, 0.4474, 0.1697], ["Ti", "1a", 0.5074, 0.0147, 0.5235], ["Cl", "1a", 0.1859, 0.58, 0.308], ["Cl", "1a", 0.3135, 0.1465, 0.7582], ["Cl", "1a", 0.395, 0.117, 0.3051], ["Cl", "1a", 0.6081, 0.926, 0.7605], ["Cl", "1a", 0.7228, 0.9128, 0.3057], ["Cl", "1a", 0.8316, 0.4443, 0.7607]], "relaxed_in": "r²SCAN+U+rVV10 (U = 1.4 eV on Ti)", "starting_structure": "a calculated one from the Alexandria database"}, "ground_state": {"method": "r²SCAN+U+rVV10", "program": "dft", "energy_above_hull_meV_per_atom": 52, "band_gap_eV": 1.82, "magnetic_order": "ferromagnetic", "kind_of_order_is_decided_in_this_method": false}, "notes_on_the_results": {"notes": ["Both edges belong to the majority spin.", "The remaining notes are on the crystal's structure and ground state.", "The crystal's structure is within 0.1 Å of space group R3.", "The crystal's relaxation began in space group R3 with 10 atoms in the primitive cell, and didn't keep that symmetry.", "The magnetic order is undecided, since the lowest states are too close to rank with confidence. The spins lie 7.5 Å or more apart and hardly couple, so they would be paramagnetic at all but the lowest temperatures."]}, "run_times": {"this_property": ["HSE06 single point with band energies (10 atoms, 3×3×3 k-mesh, bands at 8 k-points, spin-polarised): 73 s on 16 vCPUs (Intel Xeon)."]}}